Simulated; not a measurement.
{"formula": "C10H16O2", "space_group": "Cc", "property": "band gap under pressure", "method": {"name": "r²SCAN+rVV10, from cells of slightly less and more volume with the shape and atoms relaxed, at 0 K", "program": "dft", "known_error": "In our tests of r²SCAN on nine mostly stiff crystals without moments, the gap's dE/d ln V was on average 1.0 eV from the measured one and its dE/dP 7 meV per GPa, though a soft crystal's error per GPa can be many times that."}, "notes": ["Its molecules, chains or layers are only weakly bound to one another, so the modulus, and any slope per GPa, is rough.", "The remaining notes are on the crystal's structure and ground state.", "In a crystal of molecules, the gap in r²SCAN+rVV10 was typically 35 to 45% narrower than by G₀W₀ in our tests."], "caution": "Some of these results are doubtful; see the notes after them.", "structure": {"cell": {"a": 16.538, "b": 5.752, "c": 10.783, "beta": 125.23}, "sites": [["C", "4a", 0, 0.005, 0], ["C", "4a", 0.0429, 0.098, 0.9168], ["C", "4a", 0.0528, 0.2179, 0.586], ["C", "4a", 0.1539, 0.1371, 0.0275], ["C", "4a", 0.1637, 0.1779, 0.6963], ["C", "4a", 0.2116, 0.0807, 0.6209], ["C", "4a", 0.2138, 0.2578, 0.5173], ["C", "4a", 0.3185, 0.2878, 0.5645], ["C", "4a", 0.3217, 0.0191, 0.7374], ["C", "4a", 0.3722, 0.0708, 0.6576], ["H", "4a", 0.0093, 0.1373, 0.0808], ["H", "4a", 0.0078, 0.2629, 0.8611], ["H", "4a", 0.0246, 0.2797, 0.6504], ["H", "4a", 0.0277, 0.0244, 0.328], ["H", "4a", 0.0402, 0.3558, 0.5068], ["H", "4a", 0.1674, 0.2721, 0.1092], ["H", "4a", 0.1755, 0.0439, 0.7787], ["H", "4a", 0.1802, 0.4624, 0.8111], ["H", "4a", 0.1859, 0.2029, 0.9696], ["H", "4a", 0.3216, 0.3229, 0.4682], ["H", "4a", 0.3304, 0.1617, 0.2743], ["H", "4a", 0.3529, 0.1302, 0.8373], ["H", "4a", 0.347, 0.4433, 0.6374], ["H", "4a", 0.3599, 0.0722, 0.0813], ["H", "4a", 0.4204, 0.4738, 0.9209], ["H", "4a", 0.452, 0.0964, 0.7363], ["O", "4a", 0.1419, 0.3552, 0.4089], ["O", "4a", 0.2152, 0.3848, 0.7743]], "relaxed_in": "r²SCAN+rVV10", "starting_structure": "a measured one from the Crystallography Open Database"}, "values": {"gap_slope_with_pressure_meV_per_GPa": -49.3, "gap_slope_with_log_volume_eV": 0.7, "least_direct_gap_slope_with_log_volume_eV": 0.66, "hydrostatic_bulk_modulus_GPa": 14.2}, "ground_state": {"method": "r²SCAN+rVV10", "program": "dft", "energy_above_hull_meV_per_atom": 105, "band_gap_eV": 3.98, "magnetic_order": "none"}, "notes_on_the_results": {"notes": ["With 2% less and more volume (steps of 0.02 in ln V), and the shape and atoms relaxed, the pressure changes by +0.31 and −0.26 GPa, which is a bulk modulus of 14.2 GPa. Each 1% of volume changes a by 0.27%, b by 0.29% and c by 0.37%, and the angles too.", "The r²SCAN+rVV10 gap changes by −15 meV when squeezed and by +13 meV when stretched, so dE/d ln V is 0.70 eV and dE/dP is −49.3 meV per GPa.", "The least direct gap changes by −14 meV when squeezed and by +13 meV when stretched, so its dE/d ln V is 0.66 eV and its dE/dP is −46.6 meV per GPa.", "A slope of under 1 eV in the volume is within the method's error, so even its sign is unsure.", "The remaining notes are on the crystal's structure and ground state.", "Its volume ends 6% smaller than in the measured structure from which it began. The calculation leaves out thermal and zero-point expansion."]}, "run_times": {"this_property": ["r²SCAN+rVV10 relaxation in a fixed cell, 9 runs (56 atoms, 108 k-points): from 34 s (4 steps) to 2.9 min (9 steps) on 16 vCPUs (Intel Xeon), summing to 13 min.", "r²SCAN+rVV10 single point with band energies, 3 runs (56 atoms, bands at 52 k-points): from 30 s (24 k-points) to 33 s (30 k-points) on 16 vCPUs (Intel Xeon), summing to 96 s.", "Together these used 4.0 vCPU-hours."]}}